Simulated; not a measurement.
{"formula": "Ag3NbS4", "space_group": "P-43m", "property": "point defect", "of": {"defect": "Ni on Nb's site"}, "method": {"name": "HSE06 supercell at one k-point, with the atoms held where r²SCAN+rVV10 left them after a search in PBEsol, and corrected for its size", "program": "VASP 6.6.1, with our DFT code for the band gap and the permittivities, and pydefect 0.10.1 for the correction", "known_error": "Twelve levels of V to Ni in five semiconductors, none an oxide or halide, lay 0.2 eV too near the valence band on average and up to 0.75."}, "notes": ["Charges from +1 to −4 were calculated, in a supercell of 48 atoms whose images lie 10.4 Å apart. There, at one mean-value k-point, away from Γ, VASP relaxed 32 defect structures with PBEsol, and then, with r²SCAN+rVV10, the best at each charge that the defect held. A relaxation stops, often at its first step in the second functional, once it is predicted to gain under 4 meV more in the first or 8 meV in the second, and that gain is counted. One that runs out of steps may have up to 50 meV left. The size correction (after Kumagai and Oba) uses a static permittivity of 5.2.", "Only the nearest neighbours are listed, so longer bonds may be left out.", "The remaining notes are on the crystal's structure and ground state.", "r²SCAN+rVV10 puts Cu's and Ag's filled d levels too high, so such a compound's gap is typically 0.6 to 1.1 eV too narrow, and can close."], "caution": "Some of these results are doubtful; see the notes after them.", "values": {"host_band_gap_eV": 2.56, "stable_charges": [0, -1, -2, -3], "further_charges_may_be_stable": true, "transition_levels": [{"charges": "0/-1", "above_valence_band_eV": 0.73, "below_conduction_band_eV": 1.83}, {"charges": "-1/-2", "above_valence_band_eV": 2.01, "below_conduction_band_eV": 0.55}, {"charges": "-2/-3", "above_valence_band_eV": 2.42, "below_conduction_band_eV": 0.14}]}, "structure": {"cell": {"a": 5.988}, "sites": [["Ag", "3c", 0, 0.5, 0.5], ["Nb", "1b", 0.5, 0.5, 0.5], ["S", "4e", 0.2741, 0.2741, 0.2741]], "relaxed_in": "r²SCAN+rVV10", "starting_structure": "a calculated one, made by putting other elements into a structure from the Materials Project or the Crystallography Open Database and relaxing it with the learned potential PET-OMat"}, "ground_state": {"method": "r²SCAN+rVV10", "program": "our DFT code", "energy_above_hull_meV_per_atom": 41, "magnetic_order": "none"}, "notes_on_the_results": {"notes": ["VASP then ran HSE06 on six of the defect's structures and on the perfect cell, with the atoms held. Those are the states that were stable in r²SCAN or might become so, with any other spin that lay lowest in PBEsol but that neither of the two could hold, and the hybrid hasn't tested any other charge. The valence-band top is the perfect cell's highest level, moved by r²SCAN's step from its k-point to the true top, and the gap of 2.6 eV is HSE06's by our DFT code.", "As the Fermi level rises through the gap, the defect's charge goes from 0 to −1, then −2, then −3. (0/−1) lies 0.73 eV above the valence-band top and 1.83 eV below the conduction-band bottom. (−1/−2) lies 2.01 eV above the valence-band top and 0.55 eV below the conduction-band bottom. (−2/−3) lies 2.42 eV above the valence-band top and 0.14 eV below the conduction-band bottom. No positive state was found to be stable in the gap (though the crossing (+1/0) lies only 0.33 eV inside the valence band).", "Counting from the valence-band top, the study from r²SCAN+rVV10's energies, in the same gap, has (+1/0) at 0.18 eV; (0/−1) at 1.02 eV; (−1/−2) at 1.91 eV.", "At a charge of −3, with two unpaired electrons and 73% of the atoms' spin on one Ni, it has 3 S at 2.25 Å and 3 Ag at 2.65 Å, where Nb had 4 S at 2.34 Å (of which 1 S is now 4.18 Å away), and lies 0.7 Å off the site, and one S atom has moved 1.1 Å away from the defect's site. At a charge of −2, with three unpaired electrons and 57% of the atoms' spin on one Ni, it has 3 S at 2.22 Å, where Nb had 4 S at 2.34 Å (of which 1 S is now 3.98 Å away), and lies 0.5 Å off the site, and one S atom has moved 1.1 Å away from the defect's site. At a charge of −1, with two unpaired electrons and 65% of the atoms' spin on one Ni, it has 4 S at 2.23 to 2.29 Å, where Nb had 4 S at 2.34 Å. At a charge of 0, with one unpaired electron and 79% of the atoms' spin on one Ni, it has 4 S at 2.21 Å, where Nb had 4 S at 2.34 Å.", "Where Ni has a partly filled d or f shell, its levels are less sure, since its structures and spins come from semilocal functionals, and a hybrid too can misplace such a shell. At a charge of −4 a state with three unpaired electrons lay lowest in PBEsol, but had some of its charge in a band. So the one that was kept, with one unpaired electron, may be an excited state, and that charge more stable than it seems. That near the conduction-band bottom, and at so high a charge, (−2/−3) may not lie in the gap at all, given the error of the correction for the cell's size.", "These further numbers aren't settled. A state at a charge of −4 isn't counted, since a carrier is held only weakly or loosely, and a distortion that wasn't calculated might trap it. If it is counted, then by HSE06's own states, at +1, 0, −1, −2, −3 and −4, the uncounted state at a charge of −4 misses being stable by 1.03 eV. The energy of so spread an electron depends on the cell. At its one k-point, the perfect crystal's lowest empty level lies 0.08 eV above the conduction-band bottom, and the electron gains up to 0.10 eV by exchange with itself.", "In r²SCAN another spin lay about as low at a charge of 0 and −2. The hybrid may not have been run with that spin, so such a charge may be more stable than it seems here.", "HSE06 often makes so wide a gap too narrow, by a few tenths of an eV or, in the widest, by over 2 eV, so levels may lie further from one edge or both than is given, and one just inside the true gap may be missed."]}, "run_times": {"this_property": ["Our DFT code, r²SCAN single point, 2 runs (8 atoms): 8 s (54 k-points) and 12 s (256 k-points) on 4 vCPUs (AMD EPYC).", "Our DFT code, r²SCAN single point with band energies, 2 runs (8 atoms, 54 k-points): 11 s (bands at 19 k-points) and 13 s (bands at 13 k-points) on 4 vCPUs (AMD EPYC).", "Our DFT code, HSE06 single point with band energies (8 atoms, 54 k-points, bands at 2 k-points): 43 s on 16 vCPUs (AMD EPYC).", "Our DFT code, r²SCAN single point with band energies (8 atoms, 5×5×5 k-mesh, bands at 4 k-points): 6 s on 4 vCPUs (Intel Xeon).", "Our DFT code, r²SCAN DFPT Γ-point phonons, permittivity and Born charges with their ground state (8 atoms, 5×5×5 k-mesh, further k-points of its own for the field's response): 26 s on 16 vCPUs (AMD EPYC).", "pydefect, finite-size charge corrections, 43 runs: 2 to 4 s each on 4 vCPUs, summing to 1.8 min.", "Its runs, timed or not, include those on the perfect crystal, and the semilocal search for the defect's structures."]}}